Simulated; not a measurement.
{"property": "charge levels of a point defect", "host": "wurtzite ZnO", "formula": "ZnO", "space_group": "P6_3mc", "defect": "Na on a site of Zn", "symbol": "Na_Zn", "method": "The defects' values and the gaps are calculated by DFT, and not measured. The main ones are the hybrid HSE06's, with PBE0's and r²SCAN's beside them where those were obtained. The program is the DFT code, a plane-wave PAW code, at 420 eV, with one mean-value k-point in each supercell. In every functional the cell is held at r²SCAN's lattice, and the host's sites and the distances between them are r²SCAN's. At each charge r²SCAN relaxed many starts in the small cell (sites, bonds made or broken, spins and random moves), and the best of those in the main cell. HSE06 then relaxed the best few at the charges that might be stable, with further starts where a carrier might settle on one atom. PBE0, whose gap is wider, relaxed HSE06's lowest states again. Charged cells have Kumagai and Oba's correction (Phys. Rev. B 89, 195205), by our own code, with the static permittivity. Band edges are the perfect crystal's in the same functional, a hybrid's from a coarse mesh plus r²SCAN's change to a fine one, and they aren't shifted to the measured gap. As a check of the size, r²SCAN's lowest structures were relaxed again in the large cell. There is no spin–orbit coupling, dispersion term or vibrational energy. Each run's spin is collinear and fixed. Open shells with no net spin were tried only on dangling bonds in a covalent crystal, or where some moments had turned over by themselves. Holes on separate anions were mostly tried only with parallel spins, so their net spin is undecided.", "known_error": "Against 60 measured levels of pairs, most of them in Si and none a deep one in an oxide, this method's HSE06 missed by 0.09 eV on average and by at most 0.42, so close levels or spins may be in the wrong order, and 14 of the 60 came out metastable or at or beyond a band's edge. Against 18 measured binding energies HSE06 missed by 0.21 eV on average and by at most 0.74, nearly always binding too strongly. Other functionals' values weren't checked against measurements. Levels in wide-gap oxides and nitrides are probably less sure, since they move with the share of exact exchange. The large cell moved about 95% of r²SCAN's levels and bindings by 0.09 eV or less, though it tends to move a layered host's further. Searching 61 defects again, with three times the random moves, found a lower state in HSE06 for 5 of them, by 0.2 to 0.5 eV, and at 7 of 183 stable charges.", "definitions": "Each charge has the lowest sites, shape and spin that were found for it, so a level may join states on unlike sites. Levels are thermodynamic. Stable charges, structures and unlabelled values are HSE06's. A level at or just beyond an edge is of a localised state, and may lie inside the real gap, above all where HSE06's is too narrow. Another functional's values are for the same charges, from its own valence band, and may lie outside its own gap. They're left out where no such state was obtained in it, or its lowest isn't counted. A state isn't counted if a carrier has over 30% of its weight spread on the far half of the atoms, so shallow, hydrogen-like levels are missing, and such a donor or acceptor shows as charged across the gap. Nor is one in which the host breaks down at an extreme charge, by joining its anions with more holes than the parts bring or by further atoms leaving their sites, though most that have a milder charge's shape do count, as do most pairs with v_O at +2. Such states weren't searched in full. A state's energy is its cell's less the perfect cell's, with its electrons exchanged at the valence band's top and no reservoir for its atoms. Its nearest atoms are in Å from its middle. An atom's moment is the spin in its share of the cell, which can be a neighbour's dangling bond's. A small v is a vacancy.", "notes_with_values_in_HSE06_unless_they_name_another_method": ["Some of these results are doubtful; see the notes after them."], "band_gap_eV": {"HSE06": 2.53, "PBE0": 3.21, "r2SCAN": 1.24}, "stable_charges_in_HSE06": [-1], "charge_transition_levels": [], "states": [{"method": "HSE06", "charge": -1, "stable_for_fermi_levels_eV": [0.0, 2.53], "net_spin_μB": 0, "structure": "One Na lies on a 4-fold site of Zn, with 4 O at 2.18 to 2.20 Å.", "energy_eV": {"HSE06": 1835.32}, "of_which_Kumagai_Oba_correction_eV": 0.224, "nearest_atoms": ["Na 0.00 0.00 0.00", "O 1.78 1.04 -0.69", "O -1.78 1.04 -0.69", "O 0.00 -2.06 -0.69", "O 0.00 0.00 2.20"]}], "search": {"charges_tried": [-3, -2, -1, 0, 1, 2], "r2SCAN_relaxations_in_the_small_cell": 203, "r2SCAN_relaxations_in_the_main_cell": 7, "HSE06_relaxations": 15}, "host_crystal": {"lattice": "relaxed in r²SCAN", "primitive_cell_Å": ["3.2351 0.0000 0.0000", "-1.6176 2.8017 0.0000", "0.0000 0.0000 5.2112"], "atoms_Å": ["Zn 0.0000 1.8678 5.2096", "Zn 1.6176 0.9339 2.6040", "O 0.0000 1.8678 1.9767", "O 1.6176 0.9339 4.5823"], "static_permittivity_in_r2SCAN_xx_yy_zz": [8.8, 8.8, 9.7], "supercells": {"small": {"atoms": 72, "nearest_image_Å": 10}, "main": {"atoms": 140, "nearest_image_Å": 12.4, "matrix": [[2, 4, -1], [1, -3, -1], [-4, -3, -1]], "k_point": [0.23, -0.23, 0.25]}, "large": {"atoms": 280, "nearest_image_Å": 16}}}, "notes_on_the_results": {"notes_with_values_in_HSE06_unless_they_name_another_method": ["Na_Zn(+1) has a state whose carrier is too diffuse for this cell (37% of it is on the far half of the atoms), which isn't counted. As the cell gives it, it would be stable by up to 0.08 eV, so a level near that band may be missing.", "Na_Zn(0) has a state whose carrier is too diffuse for this cell (36% of it is on the far half of the atoms), which isn't counted. As the cell gives it, it would be stable by up to 0.20 eV, so a level near that band may be missing.", "HSE06 localised no hole on Na_Zn, so a deep level is probably missing. Published DFT with a correction for holes (Lany and Zunger, 2009, arXiv:0905.0018) puts the hole on one O, and (0/-1) at 0.79 eV above the valence band. If so, bindings between neutral defects or at a Fermi level under that one may be off by up to that much."]}, "run_times": ["search of many r²SCAN relaxations, four at a time, in the small cell, 6 runs (72 atoms): 244 to 1,213 s each on 16 vCPUs (AMD EPYC).", "r²SCAN relaxation, in the main cell, 8 runs: 40 to 198 s each on 8 vCPUs (AMD EPYC).", "HSE06 band edges, in the primitive cell (4 atoms): 8 s on 32 vCPUs (AMD EPYC).", "r²SCAN band edges, in the primitive cell, 2 runs (4 atoms): 5 to 10 s each on 32 vCPUs (AMD EPYC).", "HSE06 relaxation, in the main cell, 16 runs: 5 to 29 s each on one H100.", "r²SCAN relaxation, in the large cell: 57 s on 32 vCPUs (AMD EPYC).", "r²SCAN relaxation, in the large cell: 6 s on one H100.", "PBE0 relaxation, in the main cell, 4 runs: 5 to 31 s each on one H100.", "PBE0 band edges, in the primitive cell (4 atoms): 7 s on 32 vCPUs (AMD EPYC)."]}